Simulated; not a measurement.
{"material": "TaRh₃ on SiGe(110)", "family": "metallic compounds on silicon and germanium", "design": {"semiconductor": "SiGe", "face": "(110)", "contact": "TaRh3"}, "name": "TaRh₃ on SiGe(110)", "semiconductor": "SiGe", "semiconductor_face": "(110)", "contact": "TaRh3", "contact_structure": "relaxed from COD 1537859", "contact_space_group": "Pm-3m", "spin": "none, so any magnetic order is left out", "terminating_element": null, "segregated_element": null, "method": "Periodic cells of alternating semiconductor and contact, each with two interfaces and its own orientation of the contact, which takes the strain. The learned potential PET-MAD chose each cell's endings and arrangement. Our DFT code then relaxed all but the semiconductor's middle in r²SCAN (PAW, 480 eV). A barrier joins r²SCAN's Fermi level to the bulk's HSE06 band edges through the electrostatic potential in that middle, with spin–orbit coupling in the valence edge. It and the interface energy are means of the cell's two interfaces. The interface energy is against the bulk semiconductor and the strained contact, whose strain energy is the learned potential's, at the chemical potentials given, which are in the middle of any range that is left free, and against the pure element for any added atoms. That with no reservoir has each cell at the potentials that favour it least, of those that the two crystals allow. A relaxation has settled once its forces are under 0.12 eV/Å and the next step promises under 0.03 eV, or once they are under 0.35 eV/Å and two steps have gained under 0.03 eV.", "check_against_measurements": {"summary": "This method failed its comparison with measurements on such contacts. Against published barriers of 12 compound contacts on Si and Ge, half of them sputtered nitrides and most with one reading, it was 0.30 eV off (root mean square). The difference between two contacts was 0.36 eV off, which is worse than the 0.26 eV of predicting none, and had the right sign in only 7 of 18 pairs that differ by 0.2 eV or more. Three of the nitrides, including the worst miss, had an amorphous layer at the interface, which the calculation lacks, but it fails without them too. SiGe and interface energies are unchecked. So these values are this method's, and aren't known to be a real contact's.", "properties": {}}, "notes": ["every interface is clean and at 0 K; the search lets the outer 3 to 4 Å of each crystal mix, which for a reactive metal can take up most or all of the contact, as that may be only 11 Å thick", "the search is short and can miss the lowest arrangement, and the barriers have no image lowering or band bending", "the k-mesh is shifted to leave out the zone's centre, so states at a band's very edge aren't sampled; a negative barrier means that the Fermi level lies in the band, and its size is rough", "VASP supplied the band edges' small steps from the k-mesh to the true extrema, and the spin–orbit shift", "SiGe is an ordered crystal, which stands for the alloy with equal parts"], "caution": "Some of these results are doubtful; see the notes after them.", "electron_barrier_eV": 0.82, "hole_barrier_eV": 0.22, "hse06_band_gap_eV": 1.03, "interface_energy_J_per_m2": -0.39, "interface_energy_with_no_reservoir_J_per_m2": 0.2, "values_are": "means over the cells", "cells_without_a_result": 0, "barrier_standard_error_eV": 0.1, "barrier_standard_error_is": "from the 0.14 eV by which such a contact's cells usually scatter", "chemical_potentials_against_the_elements_eV": {"Si": 0.01, "Ge": 0.01, "Ta": -1.31, "Rh": -0.43}, "cells": [{"contact_face": "(110)", "contact_strains_percent": [1.5, 1.5], "area_angstrom2": 65.2, "formula": "Ge42Rh52Si42Ta12", "electron_barrier_eV": 0.78, "hole_barrier_eV": 0.25, "interface_energy_J_per_m2": -0.43, "rough_electron_barriers_at_the_semiconductors_upper_and_lower_faces_from_the_field_in_its_middle_eV": [0.92, 0.65], "k_mesh": [4, 4, 1], "largest_force_eV_per_angstrom": 0.073, "relaxation_settled": true, "thickest_mixed_layer_angstrom": 1.9, "contact_atoms": 64, "contact_atoms_over_3.6_angstrom_from_the_semiconductors": 32, "structure_from_the_learned_potential": {"lattice_angstrom": [[3.921, 5.545, 0.0], [-7.841, 5.545, 0.0], [-1.785, -0.178, 40.84]], "species": ["Rh", "Rh", "Rh", "Ta", "Ta", "Ta", "Rh", "Rh", "Rh", "Rh", "Rh", "Rh", "Si", "Ge", "Ge", "Rh", "Rh", "Si", "Si", "Rh", "Ge", "Rh", "Rh", "Ge", "Si", "Ge", "Si", "Si", "Ge", "Si", "Ge", "Si", "Ge", "Si", "Ge", "Si", "Ge", "Si", "Ge", "Ge", "Si", "Si", "Si", "Si", "Ge", "Ge", "Ge", "Si", "Si", "Si", "Ge", "Ge", "Ge", "Si", "Si", "Si", "Ge", "Ge", "Ge", "Si", "Si", "Si", "Ge", "Ge", "Ge", "Si", "Si", "Si", "Ge", "Ge", "Ge", "Si", "Si", "Si", "Ge", "Ge", "Ge", "Si", "Si", "Si", "Ge", "Ge", "Ge", "Ge", "Ge", "Ge", "Si", "Si", "Si", "Si", "Si", "Ge", "Si", "Ge", "Ge", "Rh", "Rh", "Rh", "Rh", "Rh", "Ge", "Si", "Si", "Ge", "Si", "Ge", "Rh", "Rh", "Rh", "Rh", "Rh", "Rh", "Ta", "Ta", "Ta", "Rh", "Rh", "Rh", "Rh", "Rh", "Rh", "Rh", "Rh", "Rh", "Rh", "Rh", "Rh", "Ta", "Ta", "Ta", "Rh", "Rh", "Rh", "Rh", "Rh", "Rh", "Rh", "Rh", "Rh", "Ta", "Ta", "Ta", "Rh", "Rh", "Rh", "Rh", "Rh", "Rh"], "cartesian_positions_angstrom": [[-2.807, 3.001, -17.389], [-4.077, 6.677, -17.375], [2.427, 4.818, -17.379], [-1.478, 7.571, -17.331], [-0.158, 3.874, -17.3], [-6.761, 5.777, -17.296], [-3.396, 8.997, -16.058], [0.531, 6.189, -15.972], [-0.848, 1.67, -15.961], [-2.054, 5.166, -15.829], [-4.796, 4.53, -15.86], [-5.971, 8.053, -15.802], [2.494, 4.696, -15.042], [-3.028, 2.93, -14.935], [-3.921, 6.664, -14.891], [-7.148, 5.617, -14.321], [-1.49, 7.631, -14.538], [-0.507, 5.652, -13.936], [-5.43, 4.286, -13.62], [-1.502, 3.7, -13.239], [0.415, 2.421, -13.859], [1.784, 6.312, -13.409], [-3.78, 8.562, -13.328], [3.439, 5.021, -12.132], [-1.896, 7.845, -12.139], [0.578, 4.549, -11.861], [-2.323, 2.268, -11.638], [-5.679, 8.162, -12.022], [-3.896, 4.098, -11.777], [-0.013, 0.089, -9.842], [-1.943, 6.827, -9.931], [0.06, 5.533, -9.726], [-5.852, 6.955, -9.917], [-3.939, 5.501, -9.858], [-1.958, 1.415, -9.502], [-1.947, 8.268, -7.955], [-3.892, 9.681, -7.937], [-5.856, 8.294, -7.901], [0.033, 4.136, -7.805], [-3.952, 4.174, -7.846], [-1.97, 2.857, -7.681], [-3.929, 5.553, -5.884], [-7.819, 5.518, -5.925], [0.008, 5.554, -5.87], [-1.96, 6.939, -5.921], [-5.873, 6.94, -5.899], [1.978, 6.907, -5.832], [-1.96, 8.317, -3.921], [-5.881, 8.317, -3.921], [-1.96, 2.772, -3.921], [-3.921, 4.158, -3.921], [-3.921, 9.703, -3.921], [0.0, 4.158, -3.921], [-3.921, 5.545, -1.96], [0.0, 0.0, -1.96], [0.0, 5.545, -1.96], [-1.96, 6.931, -1.96], [-5.881, 6.931, -1.96], [1.96, 6.931, -1.96], [-1.96, 8.317, 0.0], [-5.881, 8.317, 0.0], [-1.96, 2.772, 0.0], [-3.921, 4.158, 0.0], [-3.921, 9.703, 0.0], [0.0, 4.158, 0.0], [-3.921, 5.545, 1.96], [-7.841, 5.545, 1.96], [0.0, 5.545, 1.96], [-1.96, 6.931, 1.96], [-5.881, 6.931, 1.96], [1.96, 6.931, 1.96], [-1.96, 8.317, 3.921], [1.96, 2.772, 3.921], [-1.96, 2.772, 3.921], [-3.921, 4.158, 3.921], [-3.921, 9.703, 3.921], [0.0, 4.158, 3.921], [-3.906, 5.578, 5.849], [-7.856, 5.596, 5.799], [-0.01, 5.51, 5.94], [-1.939, 6.95, 5.941], [-5.881, 6.929, 5.882], [1.928, 6.924, 5.899], [-3.939, 9.673, 7.623], [-3.905, 4.183, 7.758], [-0.03, 4.076, 7.905], [-2.007, 2.733, 7.882], [-5.863, 8.272, 7.866], [-1.946, 8.364, 7.936], [-4.26, 10.567, 9.764], [-3.789, 5.292, 9.869], [-5.264, 7.293, 10.033], [-0.208, 4.862, 10.221], [-1.899, 2.137, 10.252], [-1.925, 7.991, 10.398], [0.416, 1.138, 11.204], [1.78, 5.377, 11.267], [-2.051, 5.669, 11.367], [-3.742, 3.492, 11.481], [-3.978, 9.008, 11.515], [-5.646, 5.056, 12.047], [1.344, 3.14, 12.072], [-0.073, 6.753, 12.083], [-1.801, 3.788, 12.986], [-3.294, 7.327, 13.052], [3.358, 5.609, 13.14], [-3.951, 5.182, 13.878], [0.006, 2.408, 13.914], [1.299, 6.996, 13.941], [-1.341, 6.1, 14.026], [-5.201, 8.797, 14.038], [-2.644, 9.634, 14.059], [-5.877, 6.483, 15.35], [0.651, 4.663, 15.349], [-0.654, 8.338, 15.377], [-1.982, 3.73, 15.426], [-3.292, 7.396, 15.46], [3.26, 5.581, 15.497], [-5.256, 8.799, 16.74], [1.298, 6.965, 16.73], [-3.941, 5.096, 16.711], [-0.001, 2.354, 16.717], [-1.303, 6.037, 16.731], [-2.617, 9.722, 16.756], [0.644, 4.652, 18.048], [-0.66, 8.343, 18.062], [-5.891, 6.495, 18.048], [-1.969, 3.726, 18.097], [-3.279, 7.412, 18.112], [3.257, 5.575, 18.128], [-0.006, 2.341, 19.45], [-1.314, 6.028, 19.446], [-2.622, 9.731, 19.458], [1.294, 6.96, 19.45], [-3.928, 5.102, 19.449], [-5.237, 8.804, 19.442], [-1.964, 3.719, 20.842], [-3.273, 7.416, 20.812], [3.26, 5.582, 20.829], [-0.675, 8.345, 20.801], [-5.883, 6.493, 20.802], [0.647, 4.648, 20.779], [1.294, 6.964, 22.162], [-3.909, 5.106, 22.189], [-5.226, 8.813, 22.132], [-1.317, 6.028, 22.15], [-2.635, 9.739, 22.177], [0.002, 2.33, 22.182]]}, "structure_relaxed_in_r2scan": {"lattice_angstrom": [[3.921, 5.545, 0.0], [-7.841, 5.545, 0.0], [-1.778, -0.188, 40.811]], "species": ["Rh", "Rh", "Rh", "Ta", "Ta", "Ta", "Rh", "Rh", "Rh", "Rh", "Rh", "Rh", "Si", "Ge", "Ge", "Rh", "Rh", "Si", "Si", "Rh", "Ge", "Rh", "Rh", "Ge", "Si", "Ge", "Si", "Si", "Ge", "Si", "Ge", "Si", "Ge", "Si", "Ge", "Si", "Ge", "Si", "Ge", "Ge", "Si", "Si", "Si", "Si", "Ge", "Ge", "Ge", "Si", "Si", "Si", "Ge", "Ge", "Ge", "Si", "Si", "Si", "Ge", "Ge", "Ge", "Si", "Si", "Si", "Ge", "Ge", "Ge", "Si", "Si", "Si", "Ge", "Ge", "Ge", "Si", "Si", "Si", "Ge", "Ge", "Ge", "Si", "Si", "Si", "Ge", "Ge", "Ge", "Ge", "Ge", "Ge", "Si", "Si", "Si", "Si", "Si", "Ge", "Si", "Ge", "Ge", "Rh", "Rh", "Rh", "Rh", "Rh", "Ge", "Si", "Si", "Ge", "Si", "Ge", "Rh", "Rh", "Rh", "Rh", "Rh", "Rh", "Ta", "Ta", "Ta", "Rh", "Rh", "Rh", "Rh", "Rh", "Rh", "Rh", "Rh", "Rh", "Rh", "Rh", "Rh", "Ta", "Ta", "Ta", "Rh", "Rh", "Rh", "Rh", "Rh", "Rh", "Rh", "Rh", "Rh", "Ta", "Ta", "Ta", "Rh", "Rh", "Rh", "Rh", "Rh", "Rh"], "cartesian_positions_angstrom": [[-2.797, 3.023, -17.387], [-4.075, 6.686, -17.371], [2.424, 4.84, -17.347], [-1.478, 7.59, -17.345], [-0.165, 3.9, -17.336], [-6.758, 5.794, -17.312], [-3.383, 8.998, -16.042], [0.528, 6.211, -15.955], [-0.863, 1.708, -15.906], [-2.045, 5.198, -15.845], [-4.826, 4.517, -15.854], [-5.967, 8.058, -15.787], [2.493, 4.72, -15.035], [-3.037, 2.949, -14.949], [-3.907, 6.677, -14.904], [-7.112, 5.615, -14.36], [-1.48, 7.644, -14.52], [-0.516, 5.646, -13.93], [-5.41, 4.288, -13.58], [-1.46, 3.664, -13.278], [0.495, 2.393, -13.797], [1.737, 6.294, -13.37], [-3.757, 8.585, -13.311], [3.447, 5.045, -12.144], [-1.918, 7.796, -12.122], [0.563, 4.545, -11.867], [-2.302, 2.307, -11.64], [-5.665, 8.174, -11.978], [-3.95, 4.049, -11.719], [-0.026, 0.077, -9.824], [-1.958, 6.824, -9.898], [0.046, 5.521, -9.723], [-5.863, 6.95, -9.893], [-3.951, 5.489, -9.814], [-1.968, 1.41, -9.511], [-1.953, 8.272, -7.93], [-3.9, 9.681, -7.919], [-5.864, 8.296, -7.886], [0.023, 4.134, -7.798], [-3.955, 4.167, -7.823], [-1.975, 2.847, -7.684], [-3.938, 5.548, -5.873], [-7.827, 5.522, -5.919], [0.003, 5.549, -5.87], [-1.968, 6.933, -5.914], [-5.88, 6.94, -5.898], [1.971, 6.911, -5.834], [-1.96, 8.317, -3.921], [-5.881, 8.317, -3.921], [-1.96, 2.772, -3.921], [-3.921, 4.158, -3.921], [-3.921, 9.703, -3.921], [0.0, 4.158, -3.921], [-3.921, 5.545, -1.96], [0.0, 0.0, -1.96], [0.0, 5.545, -1.96], [-1.96, 6.931, -1.96], [-5.881, 6.931, -1.96], [1.96, 6.931, -1.96], [-1.96, 8.317, 0.0], [-5.881, 8.317, 0.0], [-1.96, 2.772, 0.0], [-3.921, 4.158, 0.0], [-3.921, 9.703, 0.0], [0.0, 4.158, 0.0], [-3.921, 5.545, 1.96], [-7.841, 5.545, 1.96], [0.0, 5.545, 1.96], [-1.96, 6.931, 1.96], [-5.881, 6.931, 1.96], [1.96, 6.931, 1.96], [-1.96, 8.317, 3.921], [1.96, 2.772, 3.921], [-1.96, 2.772, 3.921], [-3.921, 4.158, 3.921], [-3.921, 9.703, 3.921], [0.0, 4.158, 3.921], [-3.903, 5.579, 5.838], [-7.846, 5.598, 5.795], [-0.011, 5.51, 5.926], [-1.938, 6.948, 5.936], [-5.874, 6.93, 5.872], [1.932, 6.907, 5.876], [-3.928, 9.684, 7.624], [-3.887, 4.174, 7.736], [-0.023, 4.08, 7.895], [-1.994, 2.712, 7.846], [-5.851, 8.27, 7.854], [-1.94, 8.371, 7.917], [-4.249, 10.57, 9.765], [-3.788, 5.259, 9.851], [-5.267, 7.256, 10.008], [-0.222, 4.867, 10.192], [-1.93, 2.123, 10.217], [-1.934, 7.975, 10.375], [0.416, 1.137, 11.198], [1.779, 5.37, 11.258], [-2.055, 5.654, 11.349], [-3.752, 3.49, 11.508], [-4.0, 8.965, 11.489], [-5.639, 5.065, 12.043], [1.349, 3.131, 12.059], [-0.083, 6.754, 12.074], [-1.771, 3.8, 13.011], [-3.288, 7.357, 13.082], [3.371, 5.624, 13.147], [-3.938, 5.204, 13.849], [0.028, 2.397, 13.931], [1.299, 7.023, 13.92], [-1.348, 6.113, 14.026], [-5.189, 8.812, 14.03], [-2.631, 9.609, 14.031], [-5.87, 6.504, 15.393], [0.628, 4.668, 15.376], [-0.65, 8.345, 15.408], [-1.983, 3.735, 15.439], [-3.308, 7.41, 15.468], [3.247, 5.58, 15.502], [-5.263, 8.808, 16.733], [1.299, 6.969, 16.708], [-3.947, 5.103, 16.687], [0.0, 2.345, 16.713], [-1.309, 6.04, 16.718], [-2.621, 9.742, 16.742], [0.639, 4.654, 18.056], [-0.658, 8.35, 18.071], [-5.901, 6.498, 18.071], [-1.965, 3.728, 18.087], [-3.283, 7.426, 18.106], [3.26, 5.581, 18.128], [-0.006, 2.346, 19.454], [-1.316, 6.031, 19.436], [-2.624, 9.73, 19.448], [1.293, 6.96, 19.443], [-3.932, 5.115, 19.431], [-5.238, 8.814, 19.439], [-1.955, 3.721, 20.807], [-3.271, 7.421, 20.789], [3.259, 5.584, 20.812], [-0.674, 8.348, 20.778], [-5.879, 6.501, 20.787], [0.649, 4.658, 20.764], [1.296, 6.98, 22.169], [-3.906, 5.103, 22.163], [-5.238, 8.822, 22.132], [-1.314, 6.031, 22.139], [-2.626, 9.753, 22.156], [-0.001, 2.339, 22.182]]}}, {"contact_face": "(110)", "contact_strains_percent": [1.5, 1.5], "area_angstrom2": 43.5, "formula": "Ge26Rh34Si27Ta10", "electron_barrier_eV": 0.85, "hole_barrier_eV": 0.19, "interface_energy_J_per_m2": -0.36, "k_mesh": [4, 4, 1], "largest_force_eV_per_angstrom": 0.093, "relaxation_settled": true, "thickest_mixed_layer_angstrom": 1.8, "contact_atoms": 44, "contact_atoms_over_3.6_angstrom_from_the_semiconductors": 21, "structure_from_the_learned_potential": {"lattice_angstrom": [[3.921, 5.545, 0.0], [-3.921, 5.545, 0.0], [0.54, -0.474, 39.956]], "species": ["Rh", "Rh", "Rh", "Rh", "Ta", "Ta", "Rh", "Rh", "Si", "Rh", "Rh", "Rh", "Si", "Rh", "Si", "Rh", "Ge", "Ge", "Ge", "Ge", "Si", "Ge", "Si", "Si", "Ge", "Si", "Si", "Ge", "Ge", "Si", "Si", "Ge", "Ge", "Si", "Si", "Ge", "Ge", "Si", "Si", "Ge", "Ge", "Si", "Si", "Ge", "Ge", "Si", "Si", "Ge", "Ge", "Si", "Si", "Ge", "Ge", "Si", "Ge", "Si", "Ge", "Ge", "Si", "Si", "Ge", "Ge", "Ge", "Rh", "Rh", "Rh", "Si", "Si", "Si", "Rh", "Rh", "Ta", "Ta", "Rh", "Rh", "Rh", "Rh", "Rh", "Rh", "Ta", "Ta", "Rh", "Rh", "Rh", "Rh", "Rh", "Rh", "Ta", "Ta", "Rh", "Rh", "Rh", "Rh", "Rh", "Rh", "Ta", "Ta"], "cartesian_positions_angstrom": [[-0.37, 6.075, -16.137], [-0.399, 3.282, -16.124], [-0.33, 8.917, -16.128], [3.582, 6.062, -16.082], [-2.216, 4.713, -14.836], [1.466, 4.679, -14.83], [1.582, 7.442, -14.812], [-2.291, 7.524, -14.832], [-0.282, 8.548, -13.778], [-0.443, 3.075, -13.318], [-0.333, 6.108, -13.316], [2.65, 5.712, -12.836], [-2.92, 6.674, -12.774], [-2.882, 4.323, -12.281], [1.587, 7.624, -12.054], [-1.718, 8.488, -11.954], [0.443, 4.538, -11.624], [0.049, 10.955, -10.127], [-1.954, 7.062, -9.942], [1.994, 6.906, -9.769], [-0.03, 5.657, -9.605], [0.001, 9.692, -7.941], [-1.968, 8.319, -7.88], [1.974, 8.335, -7.846], [0.005, 4.158, -7.764], [-3.915, 5.521, -5.936], [-0.003, 5.567, -5.848], [-1.968, 6.943, -5.898], [1.973, 6.93, -5.888], [-1.96, 8.317, -3.921], [-1.96, 2.772, -3.921], [0.0, 9.703, -3.921], [0.0, 4.158, -3.921], [0.0, 0.0, -1.96], [0.0, 5.545, -1.96], [-1.96, 6.931, -1.96], [1.96, 6.931, -1.96], [-1.96, 8.317, 0.0], [-1.96, 2.772, 0.0], [0.0, 9.703, 0.0], [0.0, 4.158, 0.0], [-3.921, 5.545, 1.96], [0.0, 5.545, 1.96], [-1.96, 6.931, 1.96], [1.96, 6.931, 1.96], [1.96, 2.772, 3.921], [-1.96, 2.772, 3.921], [0.0, 9.703, 3.921], [0.0, 4.158, 3.921], [-3.919, 5.547, 5.896], [-0.006, 5.521, 5.903], [-1.95, 6.93, 5.871], [1.947, 6.921, 5.89], [1.982, 2.796, 7.81], [-0.008, 4.134, 7.871], [1.916, 8.293, 7.866], [-0.004, 9.753, 7.889], [-1.889, 6.877, 9.674], [-3.889, 5.543, 9.935], [-0.1, 5.318, 9.981], [2.104, 7.138, 9.966], [-1.445, 3.707, 11.273], [-1.799, 8.457, 11.542], [1.606, 5.365, 11.608], [0.22, 9.857, 11.933], [0.192, 3.105, 13.011], [0.164, 0.648, 13.233], [0.226, 8.007, 13.296], [0.091, 5.594, 13.299], [-1.738, 6.969, 14.157], [2.117, 6.969, 14.216], [-1.93, 4.19, 14.338], [2.25, 4.208, 14.349], [0.177, 5.534, 15.662], [-3.729, 5.593, 15.67], [0.184, 2.818, 15.663], [0.171, 8.392, 15.702], [2.131, 4.209, 17.013], [-1.774, 4.205, 17.012], [-1.796, 6.98, 17.041], [2.148, 6.98, 17.046], [0.176, 8.352, 18.395], [0.181, 2.814, 18.382], [0.179, 5.594, 18.394], [-3.743, 5.591, 18.401], [-1.783, 6.977, 19.738], [2.142, 6.979, 19.74], [-1.78, 4.208, 19.75], [2.134, 4.207, 19.752], [0.182, 5.6, 21.104], [-3.745, 5.589, 21.123], [0.18, 2.822, 21.105], [0.179, 8.362, 21.099], [-1.776, 4.214, 22.448], [2.143, 4.204, 22.478], [2.15, 6.978, 22.467], [-1.8, 6.97, 22.434]]}, "structure_relaxed_in_r2scan": {"lattice_angstrom": [[3.921, 5.545, 0.0], [-3.921, 5.545, 0.0], [0.515, -0.479, 39.897]], "species": ["Rh", "Rh", "Rh", "Rh", "Ta", "Ta", "Rh", "Rh", "Si", "Rh", "Rh", "Rh", "Si", "Rh", "Si", "Rh", "Ge", "Ge", "Ge", "Ge", "Si", "Ge", "Si", "Si", "Ge", "Si", "Si", "Ge", "Ge", "Si", "Si", "Ge", "Ge", "Si", "Si", "Ge", "Ge", "Si", "Si", "Ge", "Ge", "Si", "Si", "Ge", "Ge", "Si", "Si", "Ge", "Ge", "Si", "Si", "Ge", "Ge", "Si", "Ge", "Si", "Ge", "Ge", "Si", "Si", "Ge", "Ge", "Ge", "Rh", "Rh", "Rh", "Si", "Si", "Si", "Rh", "Rh", "Ta", "Ta", "Rh", "Rh", "Rh", "Rh", "Rh", "Rh", "Ta", "Ta", "Rh", "Rh", "Rh", "Rh", "Rh", "Rh", "Ta", "Ta", "Rh", "Rh", "Rh", "Rh", "Rh", "Rh", "Ta", "Ta"], "cartesian_positions_angstrom": [[-0.345, 6.084, -16.109], [-0.354, 3.27, -16.073], [-0.303, 8.907, -16.1], [3.603, 6.059, -16.044], [-2.185, 4.708, -14.822], [1.504, 4.672, -14.813], [1.6, 7.438, -14.777], [-2.267, 7.506, -14.815], [-0.265, 8.533, -13.771], [-0.456, 3.108, -13.274], [-0.315, 6.118, -13.311], [2.65, 5.723, -12.789], [-2.932, 6.663, -12.775], [-2.919, 4.313, -12.24], [1.631, 7.647, -12.011], [-1.719, 8.482, -11.963], [0.493, 4.572, -11.611], [-0.016, 10.98, -10.098], [-1.956, 7.036, -9.961], [1.969, 6.948, -9.722], [-0.022, 5.656, -9.58], [-0.028, 9.671, -7.927], [-1.997, 8.3, -7.876], [1.963, 8.354, -7.803], [-0.003, 4.162, -7.743], [-3.93, 5.526, -5.934], [-0.007, 5.568, -5.837], [-1.976, 6.936, -5.898], [1.959, 6.933, -5.877], [-1.96, 8.317, -3.921], [-1.96, 2.772, -3.921], [0.0, 9.703, -3.921], [0.0, 4.158, -3.921], [0.0, 0.0, -1.96], [0.0, 5.545, -1.96], [-1.96, 6.931, -1.96], [1.96, 6.931, -1.96], [-1.96, 8.317, 0.0], [-1.96, 2.772, 0.0], [0.0, 9.703, 0.0], [0.0, 4.158, 0.0], [-3.921, 5.545, 1.96], [0.0, 5.545, 1.96], [-1.96, 6.931, 1.96], [1.96, 6.931, 1.96], [1.96, 2.772, 3.921], [-1.96, 2.772, 3.921], [0.0, 9.703, 3.921], [0.0, 4.158, 3.921], [-3.921, 5.553, 5.888], [-0.012, 5.529, 5.895], [-1.956, 6.936, 5.865], [1.944, 6.918, 5.877], [1.979, 2.802, 7.795], [-0.007, 4.145, 7.867], [1.912, 8.316, 7.827], [-0.016, 9.769, 7.886], [-1.908, 6.894, 9.673], [-3.92, 5.573, 9.942], [-0.1, 5.338, 9.977], [2.004, 7.167, 9.939], [-1.428, 3.702, 11.262], [-1.808, 8.468, 11.534], [1.638, 5.366, 11.614], [0.23, 9.822, 11.905], [0.192, 3.074, 13.008], [0.171, 0.638, 13.199], [0.235, 7.979, 13.297], [0.107, 5.594, 13.293], [-1.736, 6.955, 14.194], [2.136, 6.965, 14.238], [-1.917, 4.183, 14.337], [2.259, 4.184, 14.349], [0.195, 5.527, 15.652], [-3.728, 5.592, 15.649], [0.192, 2.799, 15.657], [0.18, 8.367, 15.688], [2.137, 4.199, 16.992], [-1.76, 4.192, 16.997], [-1.787, 6.966, 17.05], [2.156, 6.965, 17.058], [0.186, 8.361, 18.386], [0.185, 2.809, 18.382], [0.183, 5.586, 18.39], [-3.732, 5.565, 18.38], [-1.779, 6.969, 19.731], [2.15, 6.967, 19.737], [-1.776, 4.197, 19.729], [2.146, 4.194, 19.733], [0.193, 5.586, 21.089], [-3.736, 5.582, 21.101], [0.186, 2.82, 21.093], [0.185, 8.347, 21.087], [-1.774, 4.204, 22.419], [2.155, 4.205, 22.45], [2.149, 6.97, 22.44], [-1.795, 6.965, 22.395]]}}], "notes_on_the_results": {"notes": ["at hole barriers under 0.13 eV the Fermi level is inside r²SCAN's own valence band, whose holes may hold the barrier up", "in all of its cells the two crystals have mixed, so the interface isn't abrupt: the barrier there is that of the mixed layer found, and not of the contact's own crystal and face, and the interface energy includes the heat of that reaction, as far as this thin cell and short search let it go", "the search could add or remove atoms at the chemical potentials given, as if from a reservoir, and the interface energy includes what that gained; had the two crystals been their only source, with pure elements left over, the same cells would give 0.20 J/m², or less if those elements reacted in turn"]}, "run_times": ["structure search with the learned potential PET-MAD, 6 runs (97 to 190 atoms): 555 to 1,024 s each on 16 vCPUs (AMD EPYC, Intel Xeon).", "r²SCAN relaxation in our DFT code, 2 runs (97 to 148 atoms): 152 to 311 s each on 16 vCPUs (Intel Xeon).", "r²SCAN single point in our DFT code (148 atoms): 820 s on 16 vCPUs (AMD EPYC).", "r²SCAN single point in our DFT code (97 atoms): 86 s on 16 vCPUs (AMD EPYC)."]}